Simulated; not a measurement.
{"formula": "Ba8Ni2Cu", "space_group": "C2/m", "property": "Bader charges", "method": {"name": "r²SCAN, with Bader's analysis of the density", "program": "our DFT code", "known_error": "In our tests on over 100 crystals, our DFT code's and VASP's mean charges of an element differed by 0.01 e in the median, and by about 0.3 e at most, in perchlorates, where our DFT code's match a calculation with all the electrons."}, "notes": ["Sites are numbered by element in the order of the structure's list, and are given only where an element's atoms differ by 0.05 e or more.", "A Bader charge is not an oxidation state: in a salt it's usually smaller, and in an alloy it also counts how the atoms share the space.", "Our own script averages the atoms' charges, and gives any maximum of the density on a bond between two like atoms of a non-metal or metalloid to those atoms.", "Electrons between the atoms, as in an electride, count as an atom's unless the density has a maximum there."], "caution": "The crystal's structure or ground state is in some doubt; see the notes after the results.", "values": {"mean_charges_e": {"Ba": 0.6, "Ni": -1.6, "Cu": -1.62}, "charges_of_unlike_sites_e": {"Ba1": 0.43, "Ba2": 0.82, "Ba3": 0.58}, "mean_basin_volumes_Å3": {"Ba": 49.6, "Ni": 40.5, "Cu": 48.6}}, "structure": {"cell": {"a": 14.183, "b": 10.999, "c": 6.751, "beta": 91.65}, "sites": [["Ba", "4i", 0.1774, 0, 0.7356], ["Ba", "4i", 0.3955, 0, 0.2567], ["Ba", "8j", 0.1108, 0.2267, 0.2363], ["Ni", "4i", 0.3886, 0, 0.758], ["Cu", "2a", 0, 0, 0]], "relaxed_in": "r²SCAN", "starting_structure": "a calculated one from the Alexandria database"}, "ground_state": {"method": "r²SCAN", "program": "our DFT code", "energy_above_hull_meV_per_atom": 104, "magnetic_order": "ferromagnetic", "kind_of_order_is_decided_in_this_method": false}, "notes_on_the_results": {"notes": ["The remaining notes are on the crystal's structure and ground state.", "The magnetic order is undecided, since no order with opposed spins was tried. DFT often gives a metal weak moments that the real one lacks, so this one's may not be real."]}, "run_times": {"this_property": ["Our DFT code, r²SCAN single point with Bader charges, 2 runs (11 atoms, 192 k-points, spin-polarised): 5.5 to 24 min each on 16 vCPUs (Intel Xeon)."]}}